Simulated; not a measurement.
{"formula": "Zn2TiO4", "space_group": "P4_322", "property": "point defect", "of": {"defect": "N on O's site", "site": ["O", "8d", 0.0244, 0.2646, 0.2503]}, "method": {"name": "HSE06 supercell at one k-point, with the atoms held where r²SCAN left them after a search in PBEsol, and corrected for its size", "program": "VASP 6.6.1, with our DFT code for the band gap and the permittivities, and pydefect 0.10.1 for the correction", "known_error": "Only two deep acceptors' levels were checked, which were 0.06 and 0.13 eV deeper than measured."}, "notes": ["VASP then ran HSE06 on six of the defect's structures and on the perfect cell, with the atoms held. Those are the states that were stable in r²SCAN or might become so, and the hybrid hasn't tested any other charge. The valence-band top is the perfect cell's highest level, moved by r²SCAN's step from its k-point to the true top, and the gap of 4.2 eV is HSE06's by our DFT code.", "Each charge's spin was chosen at a k-point that splits degenerate levels, and in PBEsol unless another came close there, so a higher one may be the true one. Only the nearest neighbours are listed, so longer bonds may be left out.", "The remaining notes are on the crystal's structure and ground state.", "The gap in r²SCAN is typically 20 to 30% too narrow, by our tests."], "caution": "Some of these results are doubtful; see the notes after them.", "values": {"host_band_gap_eV": 4.16, "stable_charges": [3, 2, 1, 0, -1], "transition_levels": [{"charges": "+3/+2", "above_valence_band_eV": 0.82, "below_conduction_band_eV": 3.34}, {"charges": "+2/+1", "above_valence_band_eV": 1.15, "below_conduction_band_eV": 3.01}, {"charges": "+1/0", "above_valence_band_eV": 1.24, "below_conduction_band_eV": 2.92}, {"charges": "0/-1", "above_valence_band_eV": 1.45, "below_conduction_band_eV": 2.71}]}, "structure": {"cell": {"a": 5.999, "c": 8.38}, "sites": [["Zn", "4a", 0, 0.2432, 0], ["Zn", "4c", 0.2534, 0.2534, 0.625], ["Ti", "4b", 0.5, 0.2376, 0], ["O", "8d", 0.0244, 0.2646, 0.2503], ["O", "8d", 0.265, 0.4844, 0.0168]], "relaxed_in": "r²SCAN", "starting_structure": "a measured one from the Crystallography Open Database"}, "ground_state": {"method": "r²SCAN", "program": "our DFT code", "energy_above_hull_meV_per_atom": 13, "magnetic_order": "none"}, "notes_on_the_results": {"notes": ["Charges from +3 to −1 were calculated, in a supercell of 112 atoms whose images lie 11.9 Å apart. There, at one mean-value k-point, away from Γ, VASP relaxed 19 defect structures with PBEsol, and then, with r²SCAN, the best at each charge that the defect held. A relaxation stops, often at its first step in the second functional, once it is predicted to gain under 4 meV more in the first or 8 meV in the second, and that gain is counted. One that runs out of steps may have up to 50 meV left. The size correction (after Kumagai and Oba) uses a static permittivity of 20 to 27 by axis. Of two sites it is on the one that is lowest at a charge of −1, by 0.02 eV in PBEsol. Its other charges were started only there, and on another site its levels may differ.", "As the Fermi level rises through the gap, the defect's charge goes from +3 to +2, then +1, then 0, then −1. (+3/+2) lies 0.82 eV above the valence-band top and 3.34 eV below the conduction-band bottom. (+2/+1) lies 1.15 eV above the valence-band top and 3.01 eV below the conduction-band bottom. (+1/0) lies 1.24 eV above the valence-band top and 2.92 eV below the conduction-band bottom. (0/−1) lies 1.45 eV above the valence-band top and 2.71 eV below the conduction-band bottom.", "Counting from the valence-band top, the study from r²SCAN's energies, in the same gap, has (+3/+1) at 0.78 eV; (+1/0) at 1.35 eV; (0/−1) at 1.59 eV.", "At a charge of −1, it has 1 Ti at 1.82 Å and 3 Zn at 1.92 to 2.02 Å, where O had 1 Ti at 1.91 Å and 3 Zn at 1.97 to 2.11 Å. At a charge of 0, with one unpaired electron and 59% of the atoms' spin on one N, it has 3 Zn at 1.94 to 2.09 Å and 1 Ti at 1.98 Å, where O had 1 Ti at 1.91 Å and 3 Zn at 1.97 to 2.11 Å. At a charge of +1, with two unpaired electrons and 64% of the atoms' spin on one N, it has 3 Zn at 1.95 to 2.15 Å and 1 Ti at 2.16 Å, where O had 1 Ti at 1.91 Å and 3 Zn at 1.97 to 2.11 Å. At a charge of +2, with one unpaired electron and 65% of the atoms' spin on one N, it has 1 O at 1.38 Å, 1 Zn at 1.90 Å and 1 Ti at 1.96 Å, where O had 1 Ti at 1.91 Å and 3 Zn at 1.97 to 2.11 Å (of which 2 Zn are now 2.98 to 3.87 Å away), and lies 1.6 Å off the site. At a charge of +3, it has 1 O at 1.27 Å, 1 Zn at 1.95 Å and 1 Ti at 2.04 Å, where O had 1 Ti at 1.91 Å and 3 Zn at 1.97 to 2.11 Å (of which 2 Zn are now 3.09 to 3.99 Å away), and lies 1.8 Å off the site, and one Zn atom has moved 0.8 Å away from the defect's site.", "At a charge of +3, HSE06 leaves a force of 1.3 eV/Å, net of any in the perfect cell, on an atom, so that state might gain up to some tenths of an eV by relaxing.", "The charges +1 and 0 are stable by 0.10 eV at most, which is within this method's error, so they may not all be stable. In such a compound of Ti, HSE06's gap may be too wide as well as too narrow, and the levels' depths err with it."]}, "run_times": {"this_property": ["Our DFT code, r²SCAN single point (28 atoms, 36 k-points): 11 s on 4 vCPUs (AMD EPYC 9R45).", "Our DFT code, HSE06 single point with band energies (28 atoms, 32 k-points, bands at 3 k-points): 2.1 min on 16 vCPUs (AMD EPYC).", "Our DFT code, r²SCAN single point with band energies (28 atoms, 64 k-points, bands at 4 k-points): 30 s on 4 vCPUs (AMD EPYC).", "Our DFT code, r²SCAN DFPT Γ-point phonons, permittivity and Born charges with their ground state (28 atoms, 64 k-points, further k-points of its own for the field's response): 11 min on 4 vCPUs (Intel Xeon Platinum 8259CL).", "pydefect, finite-size charge corrections, 30 runs: 2 to 4 s each on 4 vCPUs, summing to 70 s.", "Its runs, timed or not, include those on the perfect crystal, and the semilocal search for the defect's structures."]}}